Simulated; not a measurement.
{"formula": "ZnSe", "space_group": "Fm-3m", "property": "phonon-limited electrical resistivity", "method": {"name": "An attempt at harmonic phonons and their coupling to the electrons by linear response in r²SCAN, without spin–orbit coupling", "program": "dft", "known_error": "In our tests, several metals that have been made had an imaginary phonon in PBEsol, and of the 48 that didn't, three had one in r²SCAN."}, "structure": {"cell": {"a": 5.316}, "sites": [["Zn", "4a", 0, 0, 0], ["Se", "4b", 0.5, 0.5, 0.5]], "relaxed_in": "r²SCAN", "starting_structure": "a calculated one from the Materials Cloud three-dimensional crystals database, as copied in the data set Massive Atomic Diversity"}, "values": {"resistivity_300K_microohm_cm": null}, "ground_state": {"method": "r²SCAN", "program": "dft", "energy_above_hull_meV_per_atom": 319, "magnetic_order": "none"}, "notes_on_the_results": {"notes": ["No value is given. In r²SCAN it has an imaginary harmonic phonon, of 10.1i meV at q = (0.5, 0.5, 0.5) in the reciprocal axes of the cell that is given. The crystal may distort, or be held by its atoms' own motion, or the functional may be wrong. Over the two modes of that frequency, Se has 100% of the atoms' mean square displacement. Of the mean square motion between Se and its nearest neighbours (Zn), 33% is along the bonds and the rest across them.", "The remaining notes are on the crystal's structure and ground state.", "The crystal lies 319 meV per atom above another structure of this formula, a measured one (COD 9008857) in space group F-43m."]}, "run_times": {"this_property": ["r²SCAN single point (2 atoms, 6×6×6 k-mesh): 3 s on 4 vCPUs (Intel Xeon 6975P-C).", "r²SCAN relaxation, 2 runs (2 atoms, 2 steps): 6 s (13×13×13 k-mesh) and 6 s (18×18×18 k-mesh) on 4 vCPUs (Intel Xeon).", "r²SCAN DFPT electron–phonon coupling with its ground state, Boltzmann resistivity and Eliashberg equations, stopped early after an imaginary phonon (2 atoms, 12×12×12 k-mesh, 4×4×4 q-mesh): 41 s on 16 vCPUs (Intel Xeon).", "Together these used 12 vCPU-minutes."]}}